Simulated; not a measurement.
{"material": "amorphous SiO₂/largely crystalline HfO₂ with an oxide layer of 50% Sr and 50% Zr", "family": "dipole layers between amorphous silica and largely crystalline hafnia", "design": {"dopant": "Zr", "codopant": "Sr", "share": 50}, "added_cations_1e14_per_cm2": {"Sr": 3.63, "Zr": 3.63}, "method": "Learned potentials made this structure. NEP89 quenched the two films, and PET-MAD relaxed them, and then, with every mass set to 25 u, melted the middle of the stack at 5000 K, held it at 3200 K for 4.5 ps, cooled it to 1400 K in 9 ps and then to 100 K, and relaxed it. r²SCAN at 500 eV (PAW, Γ point, dipole correction) then relaxed it for up to 12 steps, towards 0.12 eV/Å. Atoms tagged 0 stayed where the potentials put them, and those tagged 2 moved as one body. The undoped stacks' and crystalline oxides' values were calculated beforehand in the DFT code, with the same PAW files. A threshold shift is the vacuum step of a blank, which is the same stack with a layer of HfO₂, less this stack's.", "check_against_measurements": "This method missed its check: for six elements, differences between mean shifts were 0.32 V off, where 0.25 was allowed and predicting no change gives 0.44. That supports a large change's direction, and not its size. The other quantities are unchecked. Measured with Sr alone, in other stacks: the most negative of five caps of unknown dose (Kirsch et al., Applied Physics Letters, 2008), whose shifts were 0.25 to 0.6 V in size (Sivasubramani et al., VLSI Symposium 2007). No measured shift was compared for Zr.", "limits": "There is no silicon channel, gate metal or fixed charge, and the layer was put at the interface by hand. The potentials have no explicit long-range electrostatics. PET-MAD's energies favour large dipoles more than r²SCAN's do, so it probably exaggerates differences between layers. The slab's free faces can set its gap. The melt's height is fixed by an assumed volume for each oxide, which the added thickness mostly repeats.", "note": "This is one small glass. Its step scatters from glass to glass by 0.6 to 1.2 V, depending on the layer, so only the mean of many is a prediction. A state's shares are as the DFT code divides it among the atoms, and another division would give other shares.", "zero_of_the_shifts": "The blank only adds HfO₂ to HfO₂, which should shift nothing, yet its vacuum step lies 0.26 ± 0.05 V from that of the stack with no layer, for an unknown cause. So the zero of these shifts is unsure by about that much, and those from the blank were mostly more negative than the measured ones.", "threshold_shift_of_all_cells_V": {"mean": -0.602, "standard_error": 0.078, "cells": 128, "mean_from_the_stack_with_no_layer": -0.338}, "r2SCAN": {"vacuum_step_hafnia_less_silica_eV": -0.422, "slab_gap_eV": 3.779, "highest_filled_state_shares": {"O": 0.94, "Si": 0.0, "Hf": 0.04, "Sr": 0.02, "Zr": 0.0}, "lowest_empty_state_shares": {"O": 0.68, "Si": 0.27, "Hf": 0.0, "Sr": 0.05, "Zr": 0.0}, "threshold_shift_V": -1.171, "largest_force_left_eV_per_angstrom": 0.069, "dopants": {"Sr": {"effective_coordination_number": 4.4, "oxygen_bond_angstrom": 2.511, "share_of_its_oxygens_on_Si": 0.56, "share_of_its_oxygens_on_Hf": 0.38}, "Zr": {"effective_coordination_number": 5.32, "oxygen_bond_angstrom": 2.098, "share_of_its_oxygens_on_Si": 0.36, "share_of_its_oxygens_on_Hf": 0.68}}, "Si_O_Si_bridges": 42, "oxygens_on_one_Si": 12, "O_O_bonds": 0}, "structure_from_the_learned_potentials": {"cell_angstrom": [10.5, 10.5, 29.0], "elements": "O O O Si O Si O Si O O O Si Si O Si O Si O O Si O O O Si Si O O O Si Si O Si O Si O Si O Si O Si O O Si O Si O O O O Si O O O O O O O O O O Si O Si O Si O O O O O Si O O O O O Hf O Hf Hf Hf Hf O O O O Hf O O Hf O O Hf O O Hf O O Hf O O O Hf O O O O Hf O Hf Hf O O O Hf O Hf O Hf O Hf O O Hf O O O O O O O O O O Hf Hf O Hf O Hf O O Hf O O O O Sr O Zr O O Sr O O Zr O O Sr O O Sr Zr Zr", "tags": "00010110010111000001011011011100011010101001101101001010110000110101000111112111221121212222221222112111212122122211121211122221211211212212211211111111111111111111", "positions_angstrom": [[5.747, 2.725, 7.654], [1.735, 3.892, 5.685], [0.318, 4.396, 7.832], [6.088, 3.113, 9.171], [6.294, 5.914, 7.514], [3.426, 3.709, 10.838], [2.181, 3.813, 9.773], [0.259, 4.372, 6.204], [9.318, 0.576, 5.424], [9.999, 7.733, 14.772], [5.131, 6.697, 5.418], [0.211, 6.734, 11.167], [1.176, 4.9, 9.129], [3.868, 6.779, 13.556], [8.843, 1.992, 6.084], [10.344, 5.91, 5.801], [7.461, 5.685, 8.616], [9.013, 8.357, 6.064], [1.593, 8.544, 7.788], [6.231, 0.273, 10.738], [6.5, 4.325, 5.463], [5.728, 9.456, 9.836], [9.581, 1.637, 12.522], [5.953, 2.95, 6.065], [1.824, 7.822, 9.194], [7.018, 7.57, 12.525], [3.918, 0.04, 8.65], [0.093, 5.269, 10.325], [7.873, 6.51, 16.511], [4.366, 9.02, 9.016], [9.634, 3.344, 5.594], [9.035, 6.769, 6.266], [1.346, 0.962, 8.456], [2.594, 5.964, 13.067], [3.35, 2.233, 11.491], [6.416, 5.857, 5.885], [0.473, 7.912, 10.078], [2.049, 9.017, 6.305], [6.475, 1.749, 9.959], [10.226, 0.905, 8.487], [7.316, 6.503, 9.995], [4.352, 7.884, 7.757], [3.193, 3.701, 6.413], [2.026, 6.242, 8.87], [7.65, 6.427, 11.607], [0.735, 9.336, 5.448], [3.156, 8.406, 9.935], [7.406, 4.92, 12.091], [9.304, 1.963, 7.653], [4.205, 1.576, 12.743], [8.743, 6.346, 7.838], [9.842, 10.011, 7.76], [9.252, 5.675, 16.208], [4.4, 3.028, 5.5], [9.794, 9.502, 12.32], [3.531, 5.275, 6.894], [4.862, 3.848, 9.973], [1.681, 5.513, 14.338], [7.236, 1.981, 5.749], [2.794, 10.474, 6.412], [9.833, 9.723, 6.16], [7.792, 6.409, 5.31], [9.286, 0.349, 11.608], [9.011, 2.598, 15.849], [3.943, 6.858, 6.52], [9.783, 0.911, 10.06], [7.516, 4.09, 8.933], [1.503, 6.74, 12.096], [2.828, 7.73, 5.707], [3.059, 2.506, 7.536], [2.815, 0.906, 7.765], [5.192, 0.502, 11.959], [0.404, 7.648, 17.868], [5.793, 2.744, 20.001], [7.946, 10.106, 14.556], [9.198, 0.098, 19.638], [0.537, 5.478, 23.26], [9.253, 5.296, 19.193], [7.846, 0.868, 16.121], [0.356, 1.348, 19.581], [2.288, 8.143, 22.155], [7.536, 5.479, 23.26], [2.276, 2.334, 19.827], [7.697, 10.491, 11.305], [7.537, 6.731, 21.676], [5.868, 0.237, 19.842], [9.286, 8.142, 22.158], [5.805, 5.405, 19.65], [7.534, 4.007, 21.872], [5.783, 2.891, 22.162], [0.535, 9.257, 21.872], [9.284, 4.331, 23.687], [7.537, 0.226, 23.266], [7.534, 1.48, 21.684], [8.014, 7.667, 17.7], [0.536, 0.226, 23.266], [5.791, 9.579, 23.687], [2.286, 4.329, 23.689], [0.771, 6.601, 15.802], [0.967, 10.161, 18.56], [7.539, 9.26, 21.868], [6.127, 8.021, 19.949], [7.543, 6.541, 19.517], [0.299, 2.61, 18.016], [5.781, 1.523, 23.638], [7.131, 7.031, 15.208], [2.284, 6.771, 23.627], [0.444, 6.426, 19.526], [5.786, 6.774, 23.629], [4.035, 5.479, 23.258], [5.737, 3.93, 18.105], [4.032, 4.005, 21.869], [9.284, 9.578, 23.69], [9.288, 1.521, 23.638], [2.466, 8.793, 17.96], [9.283, 7.824, 20.028], [5.451, 9.295, 18.458], [2.283, 1.519, 23.64], [9.495, 9.249, 18.154], [5.783, 4.333, 23.684], [4.157, 1.375, 19.629], [3.88, 4.808, 18.064], [3.605, 10.036, 19.249], [2.284, 2.888, 22.164], [0.536, 6.73, 21.674], [4.036, 6.731, 21.674], [2.288, 9.577, 23.685], [7.518, 2.639, 17.958], [9.288, 6.772, 23.632], [9.236, 2.564, 20.108], [2.206, 7.736, 19.916], [0.536, 1.479, 21.682], [2.007, 5.149, 19.678], [4.173, 7.564, 18.26], [9.284, 2.891, 22.163], [3.811, 6.178, 19.601], [4.033, 1.48, 21.682], [5.789, 8.143, 22.155], [0.883, 4.992, 17.223], [4.038, 0.226, 23.265], [4.04, 9.259, 21.871], [7.34, 10.292, 17.868], [7.553, 1.342, 19.546], [0.536, 4.006, 21.872], [2.184, 7.998, 16.066], [4.33, 2.284, 17.855], [9.656, 10.416, 16.582], [4.146, 8.946, 14.677], [4.91, 2.784, 13.564], [8.559, 8.493, 13.687], [2.4, 2.644, 16.105], [5.434, 3.853, 16.044], [8.958, 3.398, 11.114], [7.192, 5.357, 17.51], [4.148, 9.66, 16.918], [4.414, 2.207, 15.589], [9.28, 6.781, 11.88], [5.902, 0.964, 15.725], [5.77, 5.204, 13.97], [3.375, 0.805, 13.907], [3.23, 4.798, 12.021], [0.516, 1.429, 14.938], [9.292, 3.908, 17.404], [2.217, 3.601, 17.873]]}, "structure_after_r2SCAN": {"cell_angstrom": [10.5, 10.5, 29.0], "elements": "O O O Si O Si O Si O O O Si Si O Si O Si O O Si O O O Si Si O O O Si Si O Si O Si O Si O Si O Si O O Si O Si O O O O Si O O O O O O O O O O Si O Si O Si O O O O O Si O O O O O Hf O Hf Hf Hf Hf O O O O Hf O O Hf O O Hf O O Hf O O Hf O O O Hf O O O O Hf O Hf Hf O O O Hf O Hf O Hf O Hf O O Hf O O O O O O O O O O Hf Hf O Hf O Hf O O Hf O O O O Sr O Zr O O Sr O O Zr O O Sr O O Sr Zr Zr", "tags": "00010110010111000001011011011100011010101001101101001010110000110101000111112111221121212222221222112111212122122211121211122221211211212212211211111111111111111111", "positions_angstrom": [[5.747, 2.725, 7.654], [1.735, 3.892, 5.685], [0.318, 4.396, 7.832], [6.133, 3.092, 9.16], [6.294, 5.914, 7.514], [3.433, 3.621, 10.697], [2.183, 3.777, 9.659], [0.259, 4.372, 6.204], [9.318, 0.576, 5.424], [10.094, 7.625, 14.651], [5.131, 6.697, 5.418], [0.19, 6.711, 11.111], [1.179, 4.899, 9.109], [3.929, 6.705, 13.282], [8.843, 1.992, 6.084], [10.344, 5.91, 5.801], [7.461, 5.685, 8.616], [9.013, 8.357, 6.064], [1.593, 8.544, 7.788], [6.292, 0.2, 10.624], [6.5, 4.325, 5.463], [5.799, 9.406, 9.695], [9.662, 1.49, 12.522], [5.953, 2.95, 6.065], [1.825, 7.819, 9.193], [6.966, 7.577, 12.375], [3.918, 0.04, 8.65], [0.086, 5.238, 10.293], [8.114, 6.232, 16.13], [4.371, 9.014, 8.994], [9.634, 3.344, 5.594], [9.035, 6.769, 6.266], [1.346, 0.962, 8.456], [2.639, 5.878, 12.882], [3.324, 2.105, 11.249], [6.416, 5.857, 5.885], [0.439, 7.888, 10.022], [2.049, 9.017, 6.305], [6.51, 1.705, 9.905], [10.226, 0.905, 8.487], [7.277, 6.552, 9.936], [4.352, 7.884, 7.757], [3.193, 3.701, 6.413], [2.036, 6.241, 8.865], [7.607, 6.402, 11.524], [0.735, 9.336, 5.448], [3.157, 8.415, 9.925], [7.372, 4.885, 11.955], [9.304, 1.963, 7.653], [4.198, 1.471, 12.49], [8.743, 6.346, 7.838], [9.842, 10.011, 7.76], [9.472, 5.375, 15.822], [4.4, 3.028, 5.5], [9.853, 9.357, 12.161], [3.531, 5.275, 6.894], [4.889, 3.82, 9.92], [1.782, 5.308, 14.123], [7.236, 1.981, 5.749], [2.794, 10.474, 6.412], [9.833, 9.723, 6.16], [7.792, 6.409, 5.31], [9.328, 0.245, 11.567], [9.2, 2.447, 15.469], [3.943, 6.858, 6.52], [9.797, 0.908, 10.048], [7.516, 4.09, 8.933], [1.511, 6.701, 11.996], [2.828, 7.73, 5.707], [3.059, 2.506, 7.536], [2.815, 0.906, 7.765], [5.173, 0.347, 11.783], [0.611, 7.457, 17.472], [6.016, 2.459, 19.564], [7.94, 9.928, 14.259], [9.421, -0.167, 19.219], [0.76, 5.198, 22.812], [9.448, 5.034, 18.836], [7.99, 0.753, 15.774], [0.571, 1.097, 19.136], [2.511, 7.862, 21.708], [7.758, 5.199, 22.812], [2.482, 2.083, 19.413], [7.736, 10.438, 11.233], [7.76, 6.451, 21.229], [6.063, -0.04, 19.425], [9.509, 7.862, 21.711], [6.039, 5.134, 19.26], [7.757, 3.727, 21.425], [6.006, 2.611, 21.714], [0.758, 8.977, 21.425], [9.507, 4.051, 23.24], [7.76, -0.054, 22.818], [7.757, 1.2, 21.237], [8.25, 7.415, 17.283], [0.759, -0.054, 22.819], [6.013, 9.299, 23.24], [2.509, 4.049, 23.242], [0.919, 6.465, 15.556], [1.172, 9.957, 18.069], [7.762, 8.98, 21.421], [6.298, 7.737, 19.508], [7.78, 6.292, 19.109], [0.54, 2.366, 17.566], [6.004, 1.243, 23.191], [7.35, 6.771, 14.848], [2.507, 6.491, 23.18], [0.695, 6.134, 19.071], [6.009, 6.494, 23.182], [4.258, 5.198, 22.81], [5.952, 3.69, 17.737], [4.255, 3.725, 21.422], [9.507, 9.298, 23.243], [9.51, 1.241, 23.191], [2.681, 8.582, 17.532], [9.511, 7.56, 19.585], [5.661, 9.043, 18.016], [2.506, 1.239, 23.193], [9.692, 9.028, 17.706], [6.006, 4.053, 23.236], [4.367, 1.105, 19.208], [4.122, 4.618, 17.641], [3.806, 9.783, 18.822], [2.507, 2.608, 21.717], [0.758, 6.45, 21.227], [4.259, 6.451, 21.227], [2.511, 9.296, 23.238], [7.711, 2.352, 17.531], [9.511, 6.492, 23.184], [9.445, 2.307, 19.626], [2.426, 7.479, 19.447], [0.758, 1.198, 21.235], [2.305, 4.894, 19.359], [4.392, 7.333, 17.773], [9.507, 2.611, 21.716], [4.081, 5.977, 19.167], [4.256, 1.2, 21.235], [6.012, 7.862, 21.708], [1.069, 4.908, 17.088], [4.261, -0.054, 22.818], [4.263, 8.978, 21.424], [7.533, 10.048, 17.458], [7.756, 1.047, 19.13], [0.759, 3.726, 21.425], [2.362, 7.848, 15.642], [4.486, 2.089, 17.473], [9.796, 10.275, 16.18], [4.383, 8.883, 14.22], [4.969, 2.677, 13.23], [8.619, 8.309, 13.542], [2.59, 2.626, 15.758], [5.661, 3.649, 15.691], [9.026, 3.338, 11.253], [7.419, 5.103, 17.133], [4.367, 9.467, 16.494], [4.553, 2.053, 15.276], [9.254, 6.707, 11.83], [6.045, 0.812, 15.359], [5.731, 5.09, 13.764], [3.385, 0.727, 13.676], [3.218, 4.687, 11.873], [0.763, 1.249, 14.733], [9.493, 3.648, 17.08], [2.44, 3.438, 17.597]]}, "run_times": ["melt and quench of 2 cells with the learned potential PET-MAD, 64 runs (164 atoms): 3,184 to 4,962 s each on 4 vCPUs (AMD EPYC, Intel Xeon).", "r²SCAN relaxation, 128 runs (164 atoms): 120 to 1,260 s each on 16 vCPUs (AMD EPYC, Intel Xeon).", "HSE06 single point, 4 runs (164 atoms): 461 to 1,024 s each on 16 vCPUs (AMD EPYC, Intel Xeon)."]}